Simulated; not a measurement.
{"formula": "Sc4BiSe2", "space_group": "Cmcm", "property": "orbital make-up of the electronic states", "method": {"name": "r²SCAN, with Löwdin's projections of the states", "program": "our DFT code", "known_error": "In our tests on 61 crystals, our DFT code and VASP agreed within 0.05 eV on a centre and 1 point on a share nine times in ten, but another choice of orbitals often changes a share by 10 to 60% of itself, and typically moves a centre by 0.1 eV, or by 0.3 for an early metal's d and 0.7 for a metal's p."}, "notes": ["Our DFT code projects the states on free atoms' orbitals, made orthogonal by Löwdin's method, and our own script averages over energy, so counts and shares are approximate.", "A shell's centre is the mean energy of the middle 80% of its filled states, over all its element's atoms, and its marks are the means around their 10% and 90% points. Its count includes its share of the bonds, so a formally empty shell has one too.", "Energies are from the Fermi level, and states are counted down to −17 eV. A shell may have gaps between its marks, so its centre is a mean and needn't be a level. Weight in a distant band can pull a mark far out, and the centre too.", "Densities of states are of both spins, and are converged to about 5%, except beside narrow peaks and in dips. Those at the Fermi level are averaged over about 0.1 eV, so beside a steep edge they take in its tail.", "The rest of the states lies in shells that aren't named, such as most elements' outer s, or in no orbital, as between the atoms. Most metals' empty p shells aren't projected on, so their neighbours' counts and shares take in part of that weight.", "The d shell of Sc is wide enough to take in part of the neighbours' states, so its weight in the filled states and at the Fermi level can be too high.", "These states are calculated without spin–orbit coupling, which would split Bi 6p and Se 4p."], "structure": {"cell": {"a": 3.942, "b": 12.678, "c": 12.73}, "sites": [["Sc", "4a", 0, 0, 0], ["Sc", "4c", 0, 0.4301, 0.25], ["Sc", "8f", 0, 0.2627, 0.6226], ["Bi", "4c", 0, 0.1044, 0.25], ["Se", "8f", 0, 0.3659, 0.0564]], "relaxed_in": "r²SCAN", "starting_structure": "a calculated one from the Alexandria database"}, "values": {"filled_shells": {"Sc 3d": {"electrons_per_atom": 2.0, "centre_eV": -2.22, "lower_mark_eV": -7.3, "upper_mark_eV": -0.2}, "Bi 6s": {"electrons_per_atom": 1.7, "centre_eV": -11.6, "lower_mark_eV": -11.9, "upper_mark_eV": -10.6}, "Bi 6p": {"electrons_per_atom": 4.0, "centre_eV": -3.1, "lower_mark_eV": -4.8, "upper_mark_eV": -2.0}, "Se 4p": {"electrons_per_atom": 4.7, "centre_eV": -5.32, "lower_mark_eV": -6.4, "upper_mark_eV": -4.1}}, "states_at_the_fermi_level_per_eV_per_atom": 0.55, "mean_states_per_eV_per_atom_in_ranges_from_the_fermi_level": {"−1.5 to 0 eV": 0.51, "−0.3 to 0 eV": 0.58, "0 to 0.3 eV": 0.61, "0 to 1.5 eV": 0.94}, "shares_at_the_fermi_level_percent": {"Sc 3d": 88, "Se 4p": 2, "Bi 6p": 2, "the rest": 9}, "states_at_the_fermi_level_per_eV_per_atom_of_its_element": {"Sc 3d": 0.85, "Bi 6s": 0.005, "Bi 6p": 0.063, "Se 4p": 0.035}}, "ground_state": {"method": "r²SCAN", "program": "our DFT code", "energy_above_hull_meV_per_atom": 51, "magnetic_order": "none"}, "notes_on_the_results": {"notes": ["Within 1.5 eV of the Fermi level the density of states, per eV and atom and averaged over about 0.1 eV, is highest (1.43) at +1.35 eV. Within 1.5 eV of the Fermi level it is lowest (0.085) at the lower end of that range."]}, "run_times": {"this_property": ["Our DFT code, r²SCAN single point with density of states (14 atoms, 300 k-points, 1,944-point k-mesh for the density of states): 70 s on 16 vCPUs (AMD EPYC)."]}}